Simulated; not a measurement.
{"formula": "Ni5Te2O12", "space_group": "C2", "property": "altermagnetism and spin splitting", "method": {"name": "r²SCAN+U (U = 2.4 eV on Ni)", "program": "dft", "known_error": "Its classing of a given order agreed with a second analysis for all 137 antiferromagnets in our tests, so it is as sure as the calculated order and structure."}, "notes": ["The values leave out spin–orbit coupling.", "The remaining notes are on the crystal's structure and ground state.", "In our tests on oxides of divalent Mn or Ni, the gap in r²SCAN with a U was mostly too narrow, by up to 1.8 eV.", "r²SCAN+U can choose the wrong magnetic order, or give one to a crystal that really has none."], "structure": {"cell": {"a": 5.032, "b": 8.91, "c": 9.823, "beta": 103.4}, "sites": [["Ni", "2a", 0, 0, 0], ["Ni", "2a", 0, 0.3408, 0], ["Ni", "2b", 0, 0.8658, 0.5], ["Ni", "4c", 0.2362, 0.669, 0.7435], ["Te", "2a", 0, 0.6707, 0], ["Te", "2b", 0, 0.1948, 0.5], ["O", "4c", 0.0889, 0.0331, 0.3903], ["O", "4c", 0.1115, 0.5202, 0.8839], ["O", "4c", 0.1139, 0.8219, 0.8863], ["O", "4c", 0.1232, 0.1702, 0.8893], ["O", "4c", 0.1248, 0.7236, 0.3916], ["O", "4c", 0.1476, 0.3345, 0.383]], "relaxed_in": "r²SCAN+U (U = 2.4 eV on Ni)", "starting_structure": "a calculated one from the Alexandria database"}, "values": {"is_altermagnet": false, "largest_spin_moment_within_a_sphere_μB": 1.69}, "ground_state": {"method": "r²SCAN+U", "program": "dft", "energy_above_hull_meV_per_atom": 112, "magnetic_order": "antiferromagnetic"}, "notes_on_the_results": {"notes": ["In the calculated order, spins are opposed in all of the Ni1–Ni2 pairs at 2.89 Å and in none of the Ni1–Ni4 pairs at 2.97 Å. An element's sites are numbered as they come in the structure. The real crystal's pattern can be another.", "It isn't an altermagnet, since a translation takes one spin's atoms to the other's, which makes the two spins' bands the same at every k-point. None of the orders that were searched is one."]}}